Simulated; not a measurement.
{"formula": "InIrSe3", "space_group": "C2/m", "property": "refractive index and optical absorption", "method": {"name": "r²SCAN+rVV10 by independent particles, moved to HSE06's gap, without excitons, local fields, phonons or spin–orbit coupling", "program": "dft", "known_error": "In our tests on 54 crystals with direct gaps over 1.2 eV, it missed the refractive index measured below the gap by 3% on average, while Abbe numbers were about a quarter too high, and absorption near the edge was often only half the measured."}, "notes": ["If p, d or f levels of Ir form a band edge, spin–orbit coupling mixes them, which can brighten a weak or forbidden transition, though not one that parity forbids, and can shrink the spread between polarisations.", "The onsets share the error of HSE06's gap. In our tests on nine compounds of Pd, Pt or Ir without moments, none an oxide, fluoride or chloride, HSE06 missed the measured gap by 0.3 eV on average, either way.", "Coordinates of k are in the reciprocal axes of the conventional cell."], "caution": "The crystal's structure or ground state is in some doubt; see the notes after the results.", "values": {"refractive_index_at_long_wavelengths": 3.67, "electronic_permittivity": 13.5, "refractive_index_at_589_nm": 3.96, "refractive_index_at_589_nm_by_polarisation": {"at 18° from c": 2.96, "at 39° from a": 4.15, "along b": 4.64}, "birefringence_at_long_wavelengths": 0.532, "birefringence_at_589_nm": 1.686, "abbe_number": null, "onset_of_direct_absorption_at_1_per_μm_eV": 1.16, "onset_above_band_gap_eV": 0.43, "onset_of_direct_absorption_at_10_per_μm_eV": 1.61, "direct_absorption_at_589_nm_per_μm": 31, "efficiency_of_an_ideal_solar_cell_0.5_μm_thick_by_direct_absorption_percent": 19.1}, "structure": {"cell": {"a": 6.665, "b": 11.202, "c": 6.831, "beta": 110.91}, "sites": [["In", "2a", 0, 0, 0], ["In", "2d", 0, 0.5, 0.5], ["Ir", "4g", 0, 0.3363, 0], ["Se", "4i", 0.2924, 0, 0.7803], ["Se", "8j", 0.2378, 0.3239, 0.7879]], "relaxed_in": "r²SCAN+rVV10", "starting_structure": "a calculated one from the Alexandria database"}, "ground_state": {"method": "r²SCAN+rVV10", "program": "dft", "energy_above_hull_meV_per_atom": 58, "magnetic_order": "none"}, "notes_on_the_results": {"notes": ["Every transition is moved up by 0.41 eV, which makes the least direct gap 0.83 eV, as in HSE06. The band gap in HSE06 is 0.73 eV, and without phonons nothing is absorbed between the two.", "The transition across r²SCAN+rVV10's least direct gap, at a point near k = (0.57, 0, −0.47), is weak: its Kane energy 2|p|²/m is 0.07 eV, as a mean over polarisations. The first transition at that point whose mean Kane energy is 1 eV or more lies 1.36 eV higher.", "Direct absorption that is under 1 per μm, but can still matter in a thick piece, begins at the least direct gap of 0.83 eV.", "Some polarisation reaches 1 per μm at 0.85 eV, and at 1.21 eV all of them do, a spread of 0.35 eV. The first polarisation lies along b and the last at 55° from a, 90° apart. In between, the strongest absorption falls back to 1.5 per μm, at 1.12 eV.", "Up to 8 eV, the mean ε₂, smoothed by 0.1 eV, has peaks of 12 at 2.2 eV and 15 at 3.5 eV.", "Light of 589 nm lies above the direct gap, so the index there is the real part of a complex one, which we haven't tested and which can change fast with the wavelength. The mean index doesn't rise from 656 nm to 486, where it is 4.05 and 3.55, so it has no Abbe number.", "Sunlight (AM1.5G) offers 58.9 mA/cm² above the band gap of 0.73 eV, of which a film 500 nm thick on a mirror, with no reflection at its front, absorbs 46.5 by direct transitions. With only the radiative loss of a perfect absorber with that gap, a film's efficiency would be 19.1%.", "The remaining notes are on the crystal's structure and ground state.", "In r²SCAN+rVV10, a gap as narrow as this crystal's is often half the real one, or less."]}, "run_times": {"this_property": ["HSE06 single point with band energies (10 atoms, 4×4×4 k-mesh, bands at 4 k-points): 36 s on 16 vCPUs (AMD EPYC).", "HSE06 single point (10 atoms, 4×4×4 k-mesh): 22 s on 16 vCPUs (AMD EPYC).", "r²SCAN+rVV10 single point with independent-particle optics (10 atoms, 160 k-points, 80-point k-mesh for the optics, 133 bands, k·p interpolation between the k-points): 91 s on 4 vCPUs (AMD EPYC).", "r²SCAN+rVV10 single point with independent-particle optics (10 atoms, 160 k-points, 1 k-point for the optics, 23 empty bands): 16 s on 16 vCPUs (AMD EPYC).", "Together these used 26 vCPU-minutes."]}}